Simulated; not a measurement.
{"formula": "BiCu2GaSe4", "space_group": "I-42m", "property": "infrared spectrum", "method": {"name": "r²SCAN+rVV10, from the harmonic vibrations at Γ and the Born charges, with the response to a field in r²SCAN", "program": "dft", "known_error": "In our tests of r²SCAN on 200 measured infrared and Raman lines of 41 crystals, half of the frequencies were within 1.6% and nine in ten within 7%, soft ones worst, but no intensity was compared with a measurement."}, "notes": ["By symmetry, the optical modes are 2A1 + 2B1, seen in Raman spectra alone; 4B2 + 6E, seen in both Raman and infrared spectra; and A2, seen in neither.", "Only a few kinds of bond are examined in naming a mode's motion, so it may also stretch others.", "The lines are at their harmonic, transverse frequencies. Stability away from Γ wasn't calculated. Intensities are areas, averaged over directions and for a mole of the formula as it's written. A relative one has the largest as 100, and is null where symmetry forbids the line. Brackets give the direction of the field that is absorbed. Only the main shares of the kinetic energy are given.", "The remaining notes are on the crystal's structure and ground state.", "The ground state's two gaps alone don't show whether spin–orbit coupling has inverted the bands.", "r²SCAN+rVV10 puts Cu's and Ag's filled d levels too high, so such a compound's gap is typically 0.6 to 1.1 eV too narrow, and can close.", "With spin–orbit coupling a gap in r²SCAN+rVV10 is usually too narrow, unless the bands are inverted, so it needn't be nearer the real one than the gap without."], "caution": "Some of these results are doubtful; see the notes after them.", "structure": {"cell": {"a": 5.908, "c": 11.109}, "sites": [["Bi", "2a", 0, 0, 0], ["Cu", "4d", 0, 0.5, 0.25], ["Ga", "2b", 0, 0, 0.5], ["Se", "8i", 0.2191, 0.2191, 0.3574]], "relaxed_in": "r²SCAN+rVV10", "starting_structure": "a calculated one from the Alexandria database"}, "values": {"infrared_active_lines": 10, "strongest_line_cm-1": 229, "its_intensity_km_per_mol": 372, "total_intensity_km_per_mol": 1164, "highest_polar_longitudinal_frequency_cm-1": 246, "lines": [{"frequency_cm-1": 30, "symmetry": "E (⊥ c)", "relative_intensity": 4, "raman_active": true, "kinetic_energy": "Se 42%, Cu 29%, Bi 29%"}, {"frequency_cm-1": 53, "symmetry": "B1", "relative_intensity": null, "raman_active": true, "kinetic_energy": "Cu 81%, Se 19%"}, {"frequency_cm-1": 58, "symmetry": "B2 (∥ c)", "relative_intensity": 0, "raman_active": true, "kinetic_energy": "Bi 48%, Se 27%, Ga 16%"}, {"frequency_cm-1": 84, "symmetry": "E (⊥ c)", "relative_intensity": 5, "raman_active": true, "kinetic_energy": "Cu 37%, Se 36%, Ga 26%"}, {"frequency_cm-1": 128, "symmetry": "B2 (∥ c)", "relative_intensity": 9, "raman_active": true, "kinetic_energy": "Cu 73%, Se 18%", "motion": "stretches Cu–Se"}, {"frequency_cm-1": 138, "symmetry": "E (⊥ c)", "relative_intensity": 82, "raman_active": true, "kinetic_energy": "Se 42%, Bi 39%"}, {"frequency_cm-1": 153, "symmetry": "E (⊥ c)", "relative_intensity": 39, "raman_active": true, "kinetic_energy": "Cu 58%, Se 30%", "motion": "stretches Cu–Se"}, {"frequency_cm-1": 168, "symmetry": "A2", "relative_intensity": null, "raman_active": false, "kinetic_energy": "Se 100%", "motion": "stretches Cu–Se"}, {"frequency_cm-1": 171, "symmetry": "A1", "relative_intensity": null, "raman_active": true, "kinetic_energy": "Se 100%"}, {"frequency_cm-1": 174, "symmetry": "B2 (∥ c)", "relative_intensity": 28, "raman_active": true, "kinetic_energy": "Se 74%, Bi 22%"}, {"frequency_cm-1": 183, "symmetry": "B1", "relative_intensity": null, "raman_active": true, "kinetic_energy": "Se 81%, Cu 19%", "motion": "stretches Cu–Se"}, {"frequency_cm-1": 186, "symmetry": "E (⊥ c)", "relative_intensity": 23, "raman_active": true, "kinetic_energy": "Se 53%, Cu 44%", "motion": "stretches Cu–Se"}, {"frequency_cm-1": 193, "symmetry": "A1", "relative_intensity": null, "raman_active": true, "kinetic_energy": "Se 100%"}, {"frequency_cm-1": 229, "symmetry": "E (⊥ c)", "relative_intensity": 100, "raman_active": true, "kinetic_energy": "Se 53%, Ga 46%", "motion": "stretches Ga–Se"}, {"frequency_cm-1": 241, "symmetry": "B2 (∥ c)", "relative_intensity": 24, "raman_active": true, "kinetic_energy": "Ga 63%, Se 37%", "motion": "stretches Ga–Se"}]}, "ground_state": {"method": "r²SCAN+rVV10", "program": "dft", "energy_above_hull_meV_per_atom": 89, "magnetic_order": "none"}, "notes_on_the_results": {"notes": ["The second strongest line, at 138 cm⁻¹, is 82% as strong as the strongest, so a small error could make them change places.", "The Born charges, as means over directions and each element's atoms, are 2.89 for Bi, 0.86 for Cu, 2.65 for Ga and −1.82 for Se. A line's dipole needn't follow from the mean Born charges, since their principal values run from 1.99 to 2.97 for Ga and from −3.35 to −0.71 for Se.", "The stiffness against its softest strain is too small, or too uncertain, to tell whether the structure is mechanically stable.", "Spin–orbit coupling more than halves the gap in r²SCAN+rVV10, so these values, which leave it out, may be far off."]}, "run_times": {"this_property": ["r²SCAN+rVV10 finite-difference Γ-point phonons with their ground state (8 atoms, 147 k-points): 31 s on 16 vCPUs (AMD EPYC).", "r²SCAN DFPT permittivity and Born charges with their ground state (8 atoms, 147 k-points, further k-points of its own for the field's response): 32 s on 16 vCPUs (Intel Xeon).", "Together these used 17 vCPU-minutes."]}}